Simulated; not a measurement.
{"formula": "HfZrSb", "space_group": "P4/nmm", "property": "electric field gradients and quadrupole couplings", "method": {"name": "r²SCAN", "program": "dft", "known_error": "In our tests on 74 crystals, 83 quadrupole couplings of various elements lay typically 10% from the measured ones, and within 25% four times in five, though small ones can be far off."}, "notes": ["The gradients are for atoms at rest. Vzz is the tensor's principal value of largest size. A coupling is the size of eQVzz/h, for the isotope's tabulated quadrupole moment Q (Stone, IAEA, INDC(NDS)-0833, 2021).", "Spin–orbit coupling is left out, which can move the gradients at and beside Hf and Sb. In our tests it moved some heavy elements' by next to nothing, and Bi's in Bi₂Se₃ by over half."], "caution": "Some of these results are doubtful; see the notes after them.", "values": {"sites": {"Hf": {"Vzz_1e21_V_per_m2": 5.43, "asymmetry": 0.0, "isotope": "177Hf", "quadrupole_coupling_size_MHz": 443, "highest_NQR_line_MHz": 94.8}, "Zr": {"Vzz_1e21_V_per_m2": -7.89, "asymmetry": 0.0, "isotope": "91Zr", "quadrupole_coupling_size_MHz": 33.6, "highest_NQR_line_MHz": 10.1}, "Sb": {"Vzz_1e21_V_per_m2": -1.98, "asymmetry": 0.0, "Vzz_axis": "along c (towards a neighbouring Zr)", "isotope": "121Sb", "quadrupole_coupling_size_MHz": 25.9, "highest_NQR_line_MHz": 7.78}}}, "structure": {"origin_choice": 2, "cell": {"a": 4.079, "c": 8.041}, "sites": [["Hf", "2a", 0.75, 0.25, 0], ["Zr", "2c", 0.25, 0.25, 0.3636], ["Sb", "2c", 0.25, 0.25, 0.7301]], "relaxed_in": "r²SCAN", "starting_structure": "a calculated one from the Alexandria database"}, "ground_state": {"method": "r²SCAN", "program": "dft", "energy_above_hull_meV_per_atom": 15, "magnetic_order": "none"}, "notes_on_the_results": {"notes": ["By Löwdin's projections, Sb's p orbital along the axis of Vzz holds 1.26 electrons, and the two across it 1.23 each on average. These counts move charge from anions to cations, so they compare only between sites with like neighbours, and to about 0.03 electron. In our tests an imbalance of under 0.2 electron followed the gradient poorly.", "At Hf and Zr, a coarser mesh of k-points may change the gradient by up to a quarter, or by 0.04 × 10²¹ V/m² where it is small.", "The remaining notes are on the crystal's structure and ground state.", "Another structure of this formula, one from Alexandria in space group Pnma, lies 11 meV per atom below the crystal."]}, "run_times": {"this_property": ["r²SCAN single point with electric field gradients (6 atoms, 2,744 k-points): 16 s on 16 vCPUs (AMD EPYC).", "r²SCAN single point with electric field gradients (6 atoms, 1,352 k-points): 26 s on 4 vCPUs (Intel Xeon).", "r²SCAN single point (6 atoms, 648 k-points): 11 s on 4 vCPUs (AMD EPYC).", "Together these used 6.7 vCPU-minutes."]}}